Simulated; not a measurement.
{"formula": "BaTa2O6", "space_group": "P-31m", "property": "point defect", "of": {"defect": "K on Ba's site"}, "method": {"name": "r²SCAN supercell at one k-point, searched from several starting structures in PBEsol, corrected for its size, and set against HSE06's band edges", "program": "VASP 6.6.1, with our DFT code for the band edges and the permittivity, and pydefect 0.10.1 for the correction", "known_error": "Twenty-four acceptors' levels were 0.26 eV from measured ones on average, and mostly too deep, and localised holes were up to 0.8 eV too deep; formation energies were 0.5 eV off for Schottky and Frenkel pairs, nearly all in halides, and a like calculation of neutral oxygen vacancies was 0.8 eV off."}, "notes": ["Charges from +1 to −1 were calculated, in a supercell of 72 atoms whose images lie 10.7 Å apart. There, at one mean-value k-point, away from Γ, VASP relaxed nine defect structures with PBEsol, and then, with r²SCAN, the best at each charge that the defect held. A relaxation stops, often at its first step in the second functional, once it is predicted to gain under 4 meV more in the first or 8 meV in the second, and that gain is counted. One that runs out of steps may have up to 50 meV left. The size correction (after Kumagai and Oba) uses a static permittivity of 9.5 to 18.3 by axis.", "This K has no valence electron left to give once the defect's charge is −1, so at +1 the further holes are on the host's atoms. Only the nearest neighbours are listed, so longer bonds may be left out. In such a compound of Ta, HSE06's gap may be too wide as well as too narrow, and the levels' depths err with it. The edges' error also passes into the formation energies of charged states, and of those with a shallow or localised carrier.", "The remaining notes are on the crystal's structure and ground state.", "In a wide-gap oxide of Ti, V, Nb, Ta, Mo or W, the gap in r²SCAN is typically 0 to 15% below the measured edge of absorption, by our tests."], "caution": "Some of these results are doubtful; see the notes after them.", "values": {"host_band_gap_eV": 5.93, "stable_charges": [1, 0, -1], "transition_levels": [{"charges": "+1/0", "above_valence_band_eV": null, "below_conduction_band_eV": null}, {"charges": "0/-1", "above_valence_band_eV": 1.04, "below_conduction_band_eV": 4.89, "kind": "hole localised at the defect"}], "formation_energy_with_fermi_level_at_valence_band_top_eV": {"+1": 1.96, "0": 2.06, "-1": 3.11}, "formation_energy_with_fermi_level_in_mid_gap_eV": 0.14, "growth_for_these_energies": {"favours_the_defect": "most", "chemical_potentials_from_elements_at_0_K_eV": {"K": -3.38, "Ba": -6.53}, "in_equilibrium_with": ["O₂ gas at 1000 K and 1 bar", "solid K₂Ta₄O₁₁ from the Materials Project"]}, "unpaired_electrons": {"+1": 0, "0": 1, "-1": 0}, "capture_of_a_carrier": {"charge_before": 0, "captures": "electron", "zero_phonon_line_eV": 4.89, "relaxation_energy_eV": 1.71, "mean_phonon_energy_meV": 54, "huang_rhys_factor": 31.8, "classical_barrier_to_nonradiative_capture_eV": 1.49, "emission_peak_if_radiative_eV": 3.18, "emission_width_at_300_K_eV": 0.81}}, "structure": {"cell": {"a": 5.351, "c": 5.679}, "sites": [["Ba", "1a", 0, 0, 0], ["Ta", "2d", "1/3", "2/3", 0.5], ["O", "6k", 0.3953, 0, 0.303]], "relaxed_in": "r²SCAN", "starting_structure": "a calculated one from the Alexandria database"}, "ground_state": {"method": "r²SCAN", "program": "our DFT code", "energy_above_hull_meV_per_atom": 17, "magnetic_order": "none"}, "notes_on_the_results": {"notes": ["Aligned by the mean electrostatic potential, HSE06's valence-band top lies 0.71 eV below r²SCAN's, and its conduction-band bottom 0.39 eV above r²SCAN's, whose gap is 4.84 eV with the supercell's settings. These values leave out spin–orbit coupling, which narrows the ground state's gap by 0.05 eV. Unless it is said below, a deep level stays put while those edges move, so its depth changes by that edge's shift.", "The level (+1/0) isn't settled, since if the localised hole comes out too deep, it comes out too near the valence band. The crossing (+1/−1) doesn't depend on that, and lies 0.58 eV above the valence-band top. At the level (0/−1) the hole is localised on a pair of O that were 2.51 Å apart. Its energy is taken from the orbital that it empties, in the distorted cell with that orbital filled, since r²SCAN would spread it out, and moves with the valence-band top from r²SCAN to HSE06.", "At a charge of −1, it has 6 O at 2.77 Å, where Ba had 6 O at 2.73 Å. At a charge of +1, it has 5 O at 2.67 to 2.76 Å, where Ba had 6 O at 2.73 Å (of which 1 O is now 3.28 Å away), and two O have formed a bond of 1.55 Å. At a charge of 0 the defect has the localised hole. It is shared by two O, which close from 2.51 to 2.18 Å and hold 46% and 41% of its orbital.", "At a charge of 0 the defect can capture an electron from the conduction-band bottom, which frees 4.89 eV. The atoms then move, by 4.4 amu^½ Å in mass-weighted distance, and give 1.71 eV to phonons, so the emission peaks at 3.18 eV. Of that relaxation, 0.31 eV is the correction for the cell's size, mostly for the ions' polarisation beyond it. The motion and its forces are only those within the cell. By the forces that set off that motion, the phonons' mean energy is 54 meV, and so the Huang–Rhys factor is 32. That makes the band 0.71 eV wide at half its height in the cold, and 0.81 eV at 300 K. The two states' parabolas cross 1.5 eV up, which is the classical barrier to capture without light. Any error in HSE06's gap passes into these energies. Stiff modes rule the phonons' mean energy, so the Huang–Rhys factor is a lower bound. The electron is taken from its band's edge, though by this method it first traps itself in this crystal, by 0.99 eV, which would lower the zero-phonon line by as much. In our tests in GaN, this method's emission peaks were 0.15 to 0.9 eV too low.", "By this method a hole also traps itself in the perfect crystal, by 0.75 eV, so no more than the rest of its depth binds it to the defect.", "These numbers aren't settled, and are only for information. Counted from the valence-band top, the runs put the level (+1/0) at 0.11 eV.", "O₂ is taken as no richer than at 1000 K and 1 bar, and all else is at 0 K. With the Fermi level less than 2.83 eV below the conduction-band bottom its energy is below zero, so it would form until it had pushed the Fermi level back.", "The remaining notes are on the crystal's structure and ground state.", "The crystal lies 17 meV per atom above another structure of this formula, one built by analogy with a form of BaNb₂O₆, in space group Pbam."]}, "run_times": {"this_property": ["Our DFT code, r²SCAN single point (9 atoms, 81 k-points): 4 s on 4 vCPUs (AMD EPYC 9R45).", "Our DFT code, HSE06 single point with band energies (9 atoms, 4×4×4 k-mesh, bands at 5 k-points): 67 s on 16 vCPUs (Intel Xeon).", "Our DFT code, r²SCAN single point with band energies (9 atoms, 180 k-points, bands at 4 k-points): 8 s on 4 vCPUs (Intel Xeon 6975P-C).", "Our DFT code, r²SCAN DFPT Γ-point phonons, permittivity and Born charges with their ground state (9 atoms, 81 k-points, further k-points of its own for the field's response): 13 s on 16 vCPUs (AMD EPYC).", "pydefect, finite-size charge corrections, 11 runs: 2 to 4 s each on 4 vCPUs, summing to 33 s.", "Its runs, timed or not, include those on the perfect crystal, and any on an element, but not those behind its hull of competing phases."]}}